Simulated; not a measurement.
{"film": "Ir", "face": "Ir(111)", "precursor": "Ir(Me-amd)(CO)2", "co_reactants": ["O3", "H2"], "abbreviations": {"HMe-amd": "N,N'-dimethylacetamidine, C4H10N2", "Me-amd": "N,N'-dimethylacetamidinate, C4H9N2"}, "about": "A calculated cycle of thermal atomic layer deposition (ALD), in growth on one face of the film itself, so it says nothing of nucleation on another material. Its values are calculated, and use a measurement only where they say so. The precursor and the process may never have been tried, and volatility wasn't calculated. * marks an adsorbed species, (g) a gas and (s) a solid. Formulas show which atoms are joined, and no multiple bonds.", "caveat": "In rev-vdW-DF2's tests of this slab with Cl, CO and an adatom, a finer k-mesh than the energies' moved an energy of adsorption by up to 0.02 eV (1.0%), a wider cell (where the site was the same) by 0.05 eV (2.3%), and more held layers by 0.06 eV (2.9%), where the percentages are of those energies' mean size.", "series": ["Thermal ALD on Ir(111) with O3 and then H2, in which the metal's precursor changes", "Thermal ALD on Ir(111) from Ir(Me-amd)(CO)2, in which the co-reactant changes", "Thermal ALD from Ir(Me-amd)(CO)2 and O3 and then H2, in which the film or its face changes"], "conditions": "Ir(Me-amd)(CO)2 at 10 Pa for 2 s, then O3 at 100 Pa for 10 s, then H2 at 100 Pa for 10 s, each followed by 5 s in vacuum.", "method": {"slab": "The slab was cut from the crystal at rev-vdW-DF2's lattice (a = 3.859 Å), and is 11.1 Å thick, with its lowest 67% of atoms held.", "dft": "Plane-wave PAW DFT in our DFT code. Each adsorbed fragment and each step was calculated alone on a slab about 11 to 14 Å wide. Learned potentials proposed poses and paths, and rev-vdW-DF2 gave the structures and the adsorbates' harmonic vibrations. r²SCAN+rVV10, optB88-vdW and RPBE are single points on those. optB88-vdW is close kin to rev-vdW-DF2, so their agreement shows little. RPBE has no dispersion, and can leave a molecule unbound on those structures, which acts as a false barrier to its landing, so its kinetics means little for bulky precursors.", "network": "The steps were listed by rule: the loss of each ligand, the scissions of small fragments, chosen transfers of H and of ligands, and the ways to volatile products. A step outside that list may be faster. A metal complex or silane that any of our cycles doses is taken only in the pose in which it lands, even where a step makes it on the face. Some have a form that is lower by 0.2 to about 2 eV, so such a step can be far too slow. A larger ligand breaks down only by the one or two routes that a rough search with the learned potential PET-MAD found easiest, and takes H in one order. That choice matters: for one Ru precursor, adding other cycles' carbon fragments cut the growth 7 to 600 times, and the precursor's own deposition thousands of times.", "rates": "Harmonic transition-state theory, on the adsorbates' own modes less a saddle's lowest, with those under 50 cm⁻¹ raised to that, and ideal gases with their full entropy. There's no tunnelling, and equivalent paths count once. Diffusion and a molecule's landing in its adsorbed state are assumed to have no barrier. An atom joins or leaves a solid, with no barrier, as a bare adatom. On a flat face a lone one usually lies well above the solid, so the last ligand may leave more easily at a real step or island. A metal atom can also do so with one of the face's O, as at a kink, and in a further run with one halogen. Either can give etching, which may or may not be real. Where DFT's layers of a compound film's own elements, or of Al or Zn, gather into islands, atoms also pass straight between those and the solids, which can speed etching as well as growth, though a step's values are a lone adatom's. Other atoms first have to leave theirs.", "simulation": "Our own mean-field rate equations, with 15 sites a nm² and nothing fitted to measurements, ran from the clean face for up to 100 cycles. Residues can go on building up for thousands, so even a growth that isn't marked as still changing may later fall, or stop. By-products never return, one with a metal, Si or B but no C or H leaves no faster than its vapour pressure in that functional allows (where it isn't also a reactant, and the calculated solids and 100 Pa of O2 can make it up; RPBE's is often many powers of ten above the others', and can give false etching), and the face keeps its structure. In a cycle, residues stay on top and block the face, and a solid that their chemical potentials favour is only noted. The precursor was also run by itself, on the steps that all its cycles on this face share, and once more with its metal's carbides, nitrides, oxides and phosphides free to grow and one atomic layer of the film within reach. Any carbon of its own can also become graphite, with no barrier, in a third such run, and in no other. In those three its own O, and its N except on a nitride, are crowded as its other fragments are. No other solid has a surface of its own, so the model can miss the growth of an oxide that ends a real window. The cycles ended sooner only where they repeated exactly, or were very slow to integrate. Any others are marked as still changing if their deposit varied by over 5% plus 0.005 atoms a nm² in the last 30, unless they swing. A swing's mean can depend on the time steps. Bare foreign adatoms that are under 1e-20 a site name no solid, unless the face also holds islands of them, or bare carbon chains.", "crowding": "A fragment's binding weakens as in DFT's layers of it, or of one with the same two or more atoms other than H, and steeply beyond the densest, which a small cell can make too sharp for a large ligand. Any other, and NH3, is raised by the layer's spreading pressure times its van der Waals footprint, and if it's volatile by at most its binding. Any attraction in DFT's layers is left out, unless single atoms gather into islands. A gas with a calculated vapour pressure counts as volatile above 1e-4 Pa, a sharp switch that can itself start or stop the growth. Only this cycle's own layers lend their curves, so another cycle on this face may crowd the same fragment differently. A molecule that may lie on top of the layer takes almost no room, so one that evaporates slowly can pile up past a layer. A metal complex's saddle is raised as its reactants are, and any other by the mean of its two sides. There are no hydrogen bonds between unlike species, so NH3 and H2O are hindered too much. In 5678 of our rev-vdW-DF2 calculations of a fragment or a saddle in a layer of another, made after this rule was chosen, the mean rise was 0.52 eV, and 0.80 eV by this rule, whose mean error was 0.50 eV (77% of the rises' mean size). 40% of those layers were of O, CO, Cl or F, and 75% on pure metals. A full layer can jam, since a step's products need their whole size in it, which can give a false lack of growth. Growth can be very sensitive to those sizes: making one residue 7% smaller cut one cycle's a hundredfold, and giving fragments that differ only in H their own sizes, in place of one, moved some onsets by over 200 K, in several functionals alike. The model also assumes that H crowds only H, that bare metal atoms crowd only each other, that a co-reactant's own O, N, halogen, Si, B, Al or Zn species crowd only each other (but for O beside a halide or oxide precursor), and that all the rest crowd each other. In DFT's layers those groups do crowd each other. The assumption stands in for a real layer's defects and for reactions on top of it, so the groups' amounts can add up to more than a real face holds. One further run has a single group. Where a layer was calculated in two cells, and its lone fragment binds more strongly in the wider one than in the narrower, that gain is left out, as is any smaller repulsion."}, "checks_against_measurements": ["This model missed our pass mark against published processes (70% of each outcome right, and temperatures within 50 K, better than guessing their median and 75% in order). So did an earlier version, whose cases guided its changes. It ran at its own doses, on flat faces, and is fitted to no case, but wasn't built blind to any. Growth counted, self-limited or not, at any temperature that the paper tried, unless one foreign solid stayed favoured. The figures are rev-vdW-DF2's. Its new cases are too few for a pass. Of 6 processes that grew the metal, it grew it in 3, but all of those are just old cases with one more dose. In 6 that grew an oxide or a nitride, it grew no metal, but nothing else either. For 7 precursors, its temperatures of decomposition were a mean 219 K from the published ones (42% of the absolute temperature; +162 K with its sign), or 120 K (23%; +40 K) if their carbon can become graphite, against 85 K for guessing their median. Many of the published ones are only upper bounds, and one is disputed. On the old cases, which are no test of the changes, it grew the metal in 19 of the 24 that did (RPBE in 4, and rev-vdW-DF2 in 2 if every adsorbate crowds every other), and wrongly in 3 of the 11 that didn't. It was off by 78 K (16%; +58 K) in 18 lowest reported temperatures of growth, against 47 K for guessing, and by 267 K (50%; +255 K) in 8 of decomposition, or 126 K (24%; +37 K) with graphite, against 86 K. Temperatures outside 50 to 650 °C count as those ends, and without graphite 9 of the 15 precursors didn't decompose below 650 °C. Most of the processes that grew the metal burn the ligands of Ru, Rh or Ir, and none confirms the model's growth from a chloride, or of a silicide or an aluminide.", "Against the tabulated enthalpies of 26 whole reactions of 12 precursors (halides, carbonyls and RuO₄), for each molecule of precursor, the mean absolute error was 1.57 eV (47% of the mean size) in rev-vdW-DF2, 1.59 (47%) in r²SCAN+rVV10, 1.94 (57%) in optB88-vdW and 1.76 (52%) in RPBE. Every one was too far uphill in every method, so the methods' spread doesn't show this error. VASP repeated three of them in all but RPBE, and was a further 0.05 to 0.36 eV uphill (2% to 13% of the error). In rev-vdW-DF2, 93 differences between them of over 0.3 eV (5.1 on average) were 15% off, and 95% had the right sign. So rev-vdW-DF2 missed our pass mark (0.5 eV and 15%). For 3 that burn two precursors' ligands, the mean absolute error was 5.53 eV (8.9% of the mean size) in rev-vdW-DF2, 4.46 (7.1%) in r²SCAN+rVV10, 5.67 (9.1%) in optB88-vdW and 4.88 (7.8%) in RPBE. So rev-vdW-DF2 missed our pass mark (the same).", "Against 15 barriers of small molecules on Ru, Rh, Ir and NiAl, derived from measurements (three are those of functionals that match molecular beams, one of them RPBE), the mean absolute error was 0.41 eV (46% of the mean size) in rev-vdW-DF2, 0.50 (55%) in r²SCAN+rVV10, 0.35 (39%) in optB88-vdW and 0.16 (18%) in RPBE. On average rev-vdW-DF2 put the 7 from the gas 0.56 eV (77%) too low, the 5 splittings on the surface 0.29 eV (31%) too low and the 3 recombinations 0.28 eV (22%) too high. In rev-vdW-DF2, 29 differences between them of over 0.2 eV (0.87 on average) were 58% off, and 86% had the right sign. So rev-vdW-DF2 missed our pass mark (0.2 eV and 25%, with differences under 50% off and 85% right in sign). RPBE met it. Trends between faces are barely tested. No measured case had a halogen, a precursor or a large ligand, or was on Mo or a silicide.", "Against 9 binding energies of H, O and small molecules on Ru, Rh and Ir, derived from measurements, the mean absolute error was 0.33 eV (29% of the mean size) in rev-vdW-DF2, 0.49 (43%) in r²SCAN+rVV10, 0.33 (29%) in optB88-vdW and 0.29 (25%) in RPBE. In rev-vdW-DF2, all of them were too strong. RPBE's error is mostly that of NH₃ and two alkanes, which it binds too weakly or not at all. In rev-vdW-DF2, 7 differences between them of over 0.2 eV (0.61 on average) were 25% off, and 100% had the right sign. So rev-vdW-DF2 missed our pass mark (0.2 eV and 25%, with differences under 50% off and 85% right in sign). Trends between faces are barely tested. No measured case had a halogen, a precursor or a large ligand, or was on Mo or a compound."], "this_network": {"fragments": 102, "steps": {"with a saddle": 186, "with no saddle on their lowest proposed path": 2, "with an estimated top": 2, "left out for want of a value": 1}, "layers": 17, "left_out": ["CH3CH* + O* → CH3C* + OH*"]}, "how_steps_are_given": "Each functional's list is the reaction energy and the barrier (electronic, in eV), and log10 of the rate constant per second at 200, 300 and 400 °C. All are for the bare face, and count from reactants that lie apart, so crowding changes them. A rate is the constant times each reactant's coverage, and a landing's is for one site at its dose's pressure. The bonds and the prefactor are rev-vdW-DF2's, and the prefactor goes with the electronic barrier at 300 °C. The lists of fastest steps rank only scissions, chosen transfers and desorption, and not additions or most other reverse steps, which may be faster.", "cycle": {"simulation": "rev-vdW-DF2's at 225 °C", "outcome": "growth; the deposit rises steeply with a longer dose of Ir(Me-amd)(CO)2, to several layers", "its last cycle's balance for each Ir atom, to two figures, without traces but with side reactions, which an endless supply of gas can make huge": "Ir(Me-amd)(CO)2(g) + 190000 O3(g) + 2.1 H2(g) → Ir(s) + 0.35 CH3NC(CH3)NCH2(g) + 0.64 CH3CN(g) + 0.73 CO2(g) + 0.59 HCN(g) + 2 CO(g) + 280000 O2(g) + 0.07 NH3(g) + 3.8 H2O(g)", "doubt": "For its gases to leave at 225 °C, the model's crowding has to weaken their binding: CH3NC(CH3)NCH2's by at least 1.2 eV. On a real face they may stay, or react in another way.", "route": "One closed route along that cycle's net flows, for one unit of Ir. Others run beside it, so its net reaction needn't be the balance. On balance this route takes up no H2.", "net": {"reaction": "Ir(Me-amd)(CO)2(g) + 1/2 O3(g) → Ir(s) + CH3NC(CH3)NCH2(g) + 2 CO(g) + 1/2 O2(g) + 1/2 H2O(g)", "electronic energy, and free energy at 200, 300 and 400 °C with each gas at 1 bar, in eV": {"rev-vdW-DF2": [0.69, -1.19, -1.54, -1.89], "r²SCAN+rVV10": [0.58, -1.3, -1.65, -2.0], "optB88-vdW": [0.68, -1.2, -1.55, -1.9], "RPBE": [0.61, -1.27, -1.62, -1.97]}, "agreement": "The functionals agree on the sign at 300 °C, where they differ by up to 0.11 eV, or 7% of its mean size.", "by_other_methods": {"about": "Enthalpy at 298 K, partly from measurement. The gases and the solid's free atoms are in each method, in Gaussians, with rev-vdW-DF2's vibrations. The atoms condense by their elements' measured enthalpies of sublimation (CRC Handbook, 2000), and a compound forms from its elements in rev-vdW-DF2. It has no spin–orbit coupling, whose lowering of a heavy atom would put deposition further downhill. No rate or simulation uses it. Against the tabulated enthalpies of 12 reductions of gaseous halides and oxides by H₂, the mean absolute error was 0.46 eV (20% of the mean size) in ωB97M-V, 0.55 (23%) in ωB97M(2) and 0.35 (15%) in CCSD(T). So ωB97M-V missed our pass mark (0.5 eV and 15%). On the 26 reactions by which the slabs' methods were checked, the mean absolute error was 0.72 eV (21% of the mean size) in ωB97M-V, 0.85 (25%) in ωB97M(2) and 0.32 (9.4%) in CCSD(T). On the 3 that burn ligands, the mean absolute error was 1.68 eV (2.7% of the mean size) in ωB97M-V, 1.68 (2.7%) in ωB97M(2) and 0.32 (2.1%) in CCSD(T) (on the 1 that gave a value). No scored case had Rh or Ir.", "enthalpy_at_25_°C_eV": {"CCSD(T)": -0.03, "ωB97M-V": -0.49, "ωB97M(2)": 0.36}}}, "doses": [{"dose": "Ir(Me-amd)(CO)2", "sum": "Ir(Me-amd)(CO)2(g) → Ir(s) + CH3NC(CH3)NCH2(g) + 2 CO(g) + 1/2 H2(g)", "steps": [{"step": "Ir(Me-amd)(CO)2(g) → Ir(Me-amd)(CO)2*", "rev-vdW-DF2": [-3.39, 0.0, 3.6, 3.6, 3.6], "r²SCAN+rVV10": [-3.96, 0.0, 3.6, 3.6, 3.6], "optB88-vdW": [-3.36, 0.0, 3.6, 3.6, 3.6], "RPBE": [-1.46, 0.0, 3.6, 3.6, 3.6]}, {"step": "Ir(Me-amd)(CO)2* → Ir(CH3NC(CH3)NCH2)(CO)2* + H*", "rev-vdW-DF2": [-0.35, 0.47, 6.1, 6.7, 7.1], "r²SCAN+rVV10": [-0.49, 0.4, 6.9, 7.3, 7.6], "optB88-vdW": [-0.21, 0.52, 5.6, 6.3, 6.8], "RPBE": [0.4, 1.27, -2.5, -0.4, 1.1], "bonds_at_the_saddle": "C–H 1.64 Å", "log10_prefactor": 10.8}, {"step": "Ir(CH3NC(CH3)NCH2)(CO)2* → Ir(CO)2* + CH3NC(CH3)NCH2*", "rev-vdW-DF2": [-0.12, 0.28, 9.3, 9.9, 10.2], "r²SCAN+rVV10": [-0.11, 0.29, 9.2, 9.7, 10.1], "optB88-vdW": [-0.2, 0.27, 9.4, 10.0, 10.3], "RPBE": [-0.58, 0.25, 9.6, 10.1, 10.5], "bonds_at_the_saddle": "Ir–C 2.21 Å", "log10_prefactor": 12.3}, {"step": "CH3NC(CH3)NCH2* → CH3NC(CH3)NCH2(g)", "rev-vdW-DF2": [3.32, 3.32, -14.9, -9.0, -4.8], "r²SCAN+rVV10": [3.77, 3.77, -19.8, -13.0, -8.2], "optB88-vdW": [3.23, 3.23, -13.9, -8.1, -4.1], "RPBE": [1.62, 1.62, 3.2, 6.0, 8.0], "log10_prefactor": 20.2}, {"step": "Ir(CO)2* → Ir(CO)* + CO*", "rev-vdW-DF2": [-0.04, 0.29, 9.3, 9.8, 10.2], "r²SCAN+rVV10": [-0.11, 0.22, 10.0, 10.4, 10.7], "optB88-vdW": [-0.03, 0.3, 9.2, 9.7, 10.1], "RPBE": [0.04, 0.43, 7.8, 8.6, 9.2], "bonds_at_the_saddle": "Ir–C 2.98 Å", "log10_prefactor": 12.4}, {"step": "Ir(CO)* → Ir* + CO*", "rev-vdW-DF2": [0.11, 0.48, 7.4, 8.2, 8.8], "r²SCAN+rVV10": [0.08, 0.45, 7.6, 8.4, 9.0], "optB88-vdW": [0.12, 0.52, 6.9, 7.9, 8.5], "RPBE": [0.26, 0.73, 4.7, 6.0, 7.0], "bonds_at_the_saddle": "Ir–C 2.27 Å", "log10_prefactor": 12.4}, {"step": "CO* → CO(g)", "times": "2", "rev-vdW-DF2": [2.18, 2.18, -6.5, -2.7, 0.0], "r²SCAN+rVV10": [2.43, 2.43, -9.2, -4.8, -1.8], "optB88-vdW": [2.13, 2.13, -6.0, -2.3, 0.4], "RPBE": [1.8, 1.8, -2.5, 0.7, 2.9], "log10_prefactor": 16.5}, {"step": "2 H* → H2*", "times": "1/2", "rev-vdW-DF2": [0.96, 1.01, 4.0, 6.0, 7.3], "r²SCAN+rVV10": [1.18, 1.19, 2.2, 4.4, 6.0], "optB88-vdW": [0.88, 0.95, 4.7, 6.5, 7.8], "RPBE": [0.77, 0.93, 4.9, 6.7, 7.9], "bonds_at_the_saddle": "H–H 0.76 Å", "log10_prefactor": 14.9}, {"step": "H2* → H2(g)", "times": "1/2", "rev-vdW-DF2": [0.05, 0.05, 11.1, 11.0, 11.0], "r²SCAN+rVV10": [0.06, 0.06, 11.0, 10.9, 10.9], "optB88-vdW": [0.06, 0.06, 11.0, 10.9, 10.9], "RPBE": [-0.02, 0.0, 11.8, 11.6, 11.5], "log10_prefactor": 11.4}, {"step": "Ir* → Ir(s)", "reaction_energy_eV": {"rev-vdW-DF2": -1.83, "r²SCAN+rVV10": -1.93, "optB88-vdW": -1.73, "RPBE": -1.72}}]}, {"dose": "O3", "sum": "1/2 O3(g) → 1/2 O2(g) + 1/2 O*", "steps": [{"step": "O3(g) → O3*", "times": "1/2", "rev-vdW-DF2": [-2.67, 0.0, 5.1, 5.0, 5.0], "r²SCAN+rVV10": [-3.07, 0.0, 5.1, 5.0, 5.0], "optB88-vdW": [-2.73, 0.0, 5.1, 5.0, 5.0], "RPBE": [-1.75, 0.0, 5.1, 5.0, 5.0]}, {"step": "O3* → O2* + O*, with no saddle by assumption", "times": "1/2", "note": "Many starts of O3* fell apart as they relaxed on the learned potential PET-MAD, so the simulation lets it split and rejoin with no saddle, beside any path that has one. DFT didn't test that.", "reaction_energy_eV": {"rev-vdW-DF2": -2.21, "r²SCAN+rVV10": -2.34, "optB88-vdW": -2.23, "RPBE": -2.12}}, {"step": "O2* → O2(g)", "times": "1/2", "rev-vdW-DF2": [1.59, 1.59, 0.3, 3.2, 5.1], "r²SCAN+rVV10": [1.55, 1.55, 0.8, 3.6, 5.5], "optB88-vdW": [1.61, 1.61, 0.2, 3.0, 5.0], "RPBE": [0.87, 0.87, 8.0, 9.5, 10.5], "log10_prefactor": 17.2}]}, {"dose": "H2", "sum": "1/2 H2(g) + 1/2 O* → 1/2 H2O(g)", "steps": [{"step": "H2(g) → H2*", "times": "1/2", "rev-vdW-DF2": [-0.05, 0.0, 5.8, 5.7, 5.7], "r²SCAN+rVV10": [-0.06, 0.0, 5.8, 5.7, 5.7], "optB88-vdW": [-0.06, 0.0, 5.8, 5.7, 5.7], "RPBE": [0.02, 0.02, 5.8, 5.7, 5.7]}, {"step": "H2* → 2 H*", "times": "1/2", "rev-vdW-DF2": [-0.96, 0.06, 10.7, 10.8, 10.9], "r²SCAN+rVV10": [-1.18, 0.0, 11.3, 11.3, 11.3], "optB88-vdW": [-0.88, 0.07, 10.6, 10.7, 10.8], "RPBE": [-0.77, 0.16, 9.6, 9.9, 10.1], "bonds_at_the_saddle": "H–H 0.76 Å", "log10_prefactor": 11.3}, {"step": "H* + O* → OH*", "times": "1/2", "rev-vdW-DF2": [0.26, 1.18, 1.0, 3.1, 4.6], "r²SCAN+rVV10": [0.29, 1.33, -0.6, 1.8, 3.5], "optB88-vdW": [0.25, 1.21, 0.7, 2.9, 4.4], "RPBE": [0.2, 1.17, 1.1, 3.2, 4.7], "bonds_at_the_saddle": "O–H 1.43 Å", "log10_prefactor": 13.5}, {"step": "OH* + H* → H2O*", "times": "1/2", "rev-vdW-DF2": [-0.23, 0.56, 7.7, 8.6, 9.3], "r²SCAN+rVV10": [-0.18, 0.68, 6.4, 7.5, 8.4], "optB88-vdW": [-0.23, 0.57, 7.5, 8.5, 9.2], "RPBE": [-0.38, 0.49, 8.4, 9.3, 9.8], "bonds_at_the_saddle": "O–H 1.48 Å", "log10_prefactor": 13.6}, {"step": "H2O* → H2O(g)", "times": "1/2", "rev-vdW-DF2": [0.53, 0.53, 10.0, 10.8, 11.3], "r²SCAN+rVV10": [0.7, 0.7, 8.2, 9.3, 10.1], "optB88-vdW": [0.52, 0.52, 10.1, 10.9, 11.4], "RPBE": [0.08, 0.08, 13.0, 13.1, 13.1], "log10_prefactor": 15.5}]}]}, "competing_reactions": {"fastest_steps_of_each_reactant_and_ligand": {"Ir(Me-amd)(CO)2*": [{"step": "Ir(Me-amd)(CO)2* → Ir(Me-amd)(CO)* + CO*", "rev-vdW-DF2": [-0.36, 0.07, 8.9, 9.0, 9.0], "r²SCAN+rVV10": [-0.52, 0.0, 10.0, 9.9, 9.8], "optB88-vdW": [-0.37, 0.14, 8.1, 8.3, 8.4], "RPBE": [0.11, 0.82, 0.9, 2.3, 3.4], "bonds_at_the_saddle": "Ir–C 2.39 Å", "log10_prefactor": 9.5}, {"step": "Ir(Me-amd)(CO)2* → Ir(CO)2* + Me-amd*", "note": "Its top is the highest of several saddles.", "rev-vdW-DF2": [-0.12, 0.31, 7.0, 7.6, 8.0], "r²SCAN+rVV10": [-0.17, 0.24, 7.7, 8.2, 8.5], "optB88-vdW": [-0.16, 0.33, 6.8, 7.4, 7.9], "RPBE": [-0.07, 0.81, 1.7, 3.2, 4.3], "bonds_at_the_saddle": "Ir–N 2.21 Å", "log10_prefactor": 10.3}, {"step": "Ir(Me-amd)(CO)2* → Ir(CH3NC(CH3)NCH2)(CO)2* + H*", "values": "as above"}, {"step": "Ir(Me-amd)(CO)2* → Ir(Me-amd)(CO)2(g)", "rev-vdW-DF2": [3.39, 3.39, -16.7, -10.5, -6.2], "r²SCAN+rVV10": [3.96, 3.96, -22.7, -15.5, -10.4], "optB88-vdW": [3.36, 3.36, -16.3, -10.2, -6.0], "RPBE": [1.46, 1.46, 3.9, 6.5, 8.3], "log10_prefactor": 19.3}], "O3*": [{"step": "O3* → O2* + O*", "note": "Its lowest proposed path had no saddle. Any further barrier is the height of a pose on that path over the lowest one.", "rev-vdW-DF2": [-2.21, 0.0, 12.6, 12.5, 12.5], "r²SCAN+rVV10": [-2.34, 0.0, 12.9, 12.9, 12.8], "optB88-vdW": [-2.23, 0.0, 12.8, 12.8, 12.7], "RPBE": [-2.12, 0.04, 12.0, 12.1, 12.1], "log10_prefactor": 12.5}, {"step": "O3* → O3(g)", "rev-vdW-DF2": [2.67, 2.67, -11.4, -6.6, -3.2], "r²SCAN+rVV10": [3.07, 3.07, -15.6, -10.0, -6.2], "optB88-vdW": [2.73, 2.73, -12.0, -7.1, -3.6], "RPBE": [1.75, 1.75, -1.5, 1.6, 3.7], "log10_prefactor": 16.9}], "H2*": [{"step": "H2* → H2(g)", "values": "as above"}, {"step": "H2* → 2 H*", "values": "as above"}], "Me-amd*": [{"step": "Me-amd* → CH3NC(CH3)NCH2* + H*", "rev-vdW-DF2": [-0.35, 0.68, 7.0, 8.0, 8.8], "r²SCAN+rVV10": [-0.44, 0.63, 7.5, 8.5, 9.2], "optB88-vdW": [-0.25, 0.82, 5.5, 6.8, 7.7], "RPBE": [-0.11, 0.92, 4.4, 5.9, 7.0], "bonds_at_the_saddle": "C–H 1.41 Å", "log10_prefactor": 14.0}, {"step": "Me-amd* + O* → CH3NC(CH3)NCH2* + OH*", "rev-vdW-DF2": [-0.09, 1.26, 0.3, 2.4, 3.9], "r²SCAN+rVV10": [-0.15, 1.33, -0.5, 1.8, 3.4], "optB88-vdW": [0.0, 1.31, -0.3, 2.0, 3.5], "RPBE": [0.09, 1.38, -1.0, 1.3, 3.0], "bonds_at_the_saddle": "C–H 1.53 Å, H–O 1.10 Å", "log10_prefactor": 13.5}], "CO*": [{"step": "CO* → CO(g)", "values": "as above"}, {"step": "CO* → C* + O*", "rev-vdW-DF2": [1.25, 3.12, -20.5, -14.8, -10.8], "r²SCAN+rVV10": [1.18, 3.24, -21.8, -15.9, -11.8], "optB88-vdW": [1.36, 3.23, -21.7, -15.8, -11.7], "RPBE": [1.66, 3.49, -24.5, -18.1, -13.6], "bonds_at_the_saddle": "C–O 1.82 Å", "log10_prefactor": 12.6}]}, "the_precursor_alone": {"about": "One dose and purge of the precursor on the clean face at 400 °C, in rev-vdW-DF2's simulation.", "gases_given_off_less_taken_up_per_nm2": {"CO(g)": 350, "Ir(Me-amd)(CO)2(g)": -180, "H2(g)": 150, "CH3NC(CH3)NCH2(g)": 140, "HCN(g)": 39, "CH3CN(g)": 38, "C2H2(g)": 16}, "left_on_each_nm2": {"C*": 3.0, "CH*": 1.3, "C2*": 1.0, "CHC*": 0.31}, "one_of_its_routes": "Ir(Me-amd)(CO)2(g) → Ir(s) + CH3NC(CH3)NCH2(g) + 2 CO(g) + 1/2 H2(g)", "steps": [{"step": "Ir(Me-amd)(CO)2(g) → Ir(Me-amd)(CO)2*", "values": "as above"}, {"step": "Ir(Me-amd)(CO)2* → Ir(Me-amd)(CO)* + CO*", "values": "as above"}, {"step": "Ir(Me-amd)(CO)* → Ir(Me-amd)* + CO*", "rev-vdW-DF2": [0.04, 0.57, 8.9, 9.9, 10.7], "r²SCAN+rVV10": [0.1, 0.67, 7.8, 9.1, 10.0], "optB88-vdW": [0.02, 0.54, 9.3, 10.3, 11.0], "RPBE": [-0.7, 0.0, 13.0, 13.1, 13.1], "bonds_at_the_saddle": "Ir–C 2.47 Å", "log10_prefactor": 15.0}, {"step": "Ir(Me-amd)* → Ir* + Me-amd*", "rev-vdW-DF2": [0.26, 0.58, 4.8, 5.9, 6.6], "r²SCAN+rVV10": [0.22, 0.55, 5.0, 6.0, 6.8], "optB88-vdW": [0.27, 0.55, 5.0, 6.0, 6.8], "RPBE": [0.82, 1.25, -2.4, -0.1, 1.6], "bonds_at_the_saddle": "Ir–N 2.60 Å", "log10_prefactor": 10.9}, {"step": "Me-amd* → CH3NC(CH3)NCH2* + H*", "values": "as above"}, {"step": "CH3NC(CH3)NCH2* → CH3NC(CH3)NCH2(g)", "values": "as above"}, {"step": "CO* → CO(g)", "times": "2", "values": "as above"}, {"step": "2 H* → H2*", "times": "1/2", "values": "as above"}, {"step": "H2* → H2(g)", "times": "1/2", "values": "as above"}, {"step": "Ir* → Ir(s)", "values": "as above"}]}, "by_thermodynamics": {"about": "Each reactant's most favourable overall reaction by itself or with the film, whatever its rate, among the calculated solids and this network's gases, by rev-vdW-DF2's free energy at 300 °C.", "Ir(Me-amd)(CO)2": {"reaction": "Ir(Me-amd)(CO)2(g) → Ir(s) + 11/4 C(s) + CO2(g) + N2(g) + 9/4 CH4(g)", "electronic energy, and free energy at 200, 300 and 400 °C with each gas at 1 bar, in eV": {"rev-vdW-DF2": [-2.71, -4.66, -5.02, -5.37], "r²SCAN+rVV10": [-2.84, -4.79, -5.15, -5.5], "optB88-vdW": [-2.67, -4.62, -4.98, -5.33], "RPBE": [-2.54, -4.49, -4.85, -5.2]}, "agreement": "The functionals agree on the sign at 300 °C, where they differ by up to 0.30 eV, or 6% of its mean size."}, "O3": {"reaction": "3/2 Ir(s) + O3(g) → 3/2 IrO2(s)", "electronic energy, and free energy at 200, 300 and 400 °C with each gas at 1 bar, in eV": {"rev-vdW-DF2": [-5.52, -4.38, -4.16, -3.93], "r²SCAN+rVV10": [-6.27, -5.12, -4.9, -4.68], "optB88-vdW": [-5.96, -4.81, -4.59, -4.37], "RPBE": [-4.19, -3.04, -2.82, -2.6]}, "agreement": "The functionals agree on the sign at 300 °C, where they differ by up to 2.08 eV, or 51% of its mean size."}, "H2": "none"}, "decomposition_in_the_gas": {"method": "Single points in Gaussian bases in our DFT code, on PBE0-D3(BJ) structures, for the single steps that a search with the learned potential OrbMol-v2 found likeliest. Saddles have transition-state theory's rates, and bonds that break without one a ceiling, from rejoining at every collision. The rates are for 10 Pa of the vapour in 100 Pa of N2, and are forward ones alone, so less is lost where the products rejoin. Surfaces, chains and routes of several steps aren't counted, and can be far faster. Against 5 measured rates of silanes' and aluminium alkyls' eliminations at high pressure, the rates were off by a mean factor of 18.1 in ωB97M-V, 19.8 in PBE0-D3(BJ) and 86.0 in r²SCAN-D4. As free-energy barriers, in ωB97M-V, 8 differences between them of over 0.2 eV (0.68 on average) were 29% off, and 100% had the right sign. So ωB97M-V missed our pass mark (tenfold, with differences under 50% off and 85% right in sign). No transition metal's rate was checked, nor the slowing at low pressure. These rates aren't in the simulation.", "Ir(Me-amd)(CO)2": {"fastest_at_400_°C": "Ir(Me-amd)(CO)2 → Ir(Me-amd)(CO) + CO", "log10 of a ceiling on the calculated channels' forward rate per second at 200, 300 and 400 °C": {"ωB97M-V": [-10.6, -5.5, -1.9], "PBE0-D3(BJ)": [-13.8, -8.2, -4.2], "r²SCAN-D4": [-14.9, -9.1, -5.0], "ωB97M(2)": [-12.5, -7.1, -3.3], "CCSD(T)": [-11.4, -6.2, -2.5]}}, "O3": {"fastest_at_400_°C": "O3 → O2 + O", "log10 of a ceiling on the calculated channels' forward rate per second at 200, 300 and 400 °C": {"ωB97M-V": [0.5, 1.8, 2.7], "PBE0-D3(BJ)": [0.5, 1.8, 2.7], "r²SCAN-D4": [-1.4, 0.2, 1.4], "ωB97M(2)": [0.3, 1.6, 2.5], "CCSD(T)": [-1.6, 0.1, 1.3]}}, "H2": {"fastest_at_400_°C": "H2 → 2 H", "log10 of a ceiling on the calculated channels' forward rate per second at 200, 300 and 400 °C": {"ωB97M-V": [-39.8, -31.6, -25.8], "PBE0-D3(BJ)": [-38.0, -30.1, -24.5], "r²SCAN-D4": [-39.4, -31.3, -25.6], "ωB97M(2)": [-39.8, -31.6, -25.8], "CCSD(T)": [-40.2, -31.9, -26.1]}}}}, "simulated_growth": {"about": "Simulated every 25 °C. Growth is the metal's atoms a nm² in the last cycle, and counts from 0.15. It's unlimited, as in chemical vapour deposition, if it's over 30 or if a dose of the precursor by itself still deposits over a quarter as much after 200 to 1,900 s of it, on the shared steps, which lack any traps or routes that this cycle's add. That deposit may then still be changing, by tenfold or more. What one reactant deposits otherwise is named at about that share, and etching is a net loss of the metal. Such rates assume an endless supply of gas. Self-limited growth needn't be saturated, since the cycle may clear the residues that stop a reactant by itself. A window is where growth is self-limited, the metal's share of the deposit is within 9 at.% of the film's, the precursor doesn't go on depositing with its residues, and no foreign solid is named. One is named only if it's favoured at the end of every dose (in unlimited growth, of the precursor's), among the elements and the incomplete set of compounds, nearly all binary, that were calculated. The face also has to hold over one atom a nm² of each of its foreign elements, even if only in whole ligands, so a solid may be favoured within a window too. Of several, the one that gains most for each of its atoms is named, though another may be more stable. Where the cycles swing, and no solid passes that test in all of them, one that passes it in over half of them is named. Wherever growth passed those tests as self-limited, up to five cycles were also run with the precursor's dose 100 times as long, and likewise with that of any co-reactant with Al or Zn. The precursor's part of a deposit is its metal, and that co-reactant's is all the rest. Unless that part was then under 4.5 atoms a nm², or under 7.5 times the usual growth, whole runs followed with the dose 10 and 100 times as long, and one that swings gives its mean. A rise from one length to the next is steep if each usual dose's length adds over 0.15 atoms a nm², and over a quarter of the usual growth. Growth doesn't count as self-limited where that part passes 45 atoms a nm² (80 for the precursor on a metal, with a co-reactant of Si or B, or with one of Al or Zn where the precursor alone deposits under 0.15) with or after a steep rise, even if it then levels off. Where the hundredfold dose gave under 45, but over 13.5 and over 22.5 times the usual growth, a dose 1,000 times as long was run too, which counts only if its own rise is steep. All those runs start from the clean face, which a longer dose can poison sooner, so a rise can be missed. The amounts are given up to 400 °C, and not for the further runs. All four functionals put every checked deposition from a halide, a carbonyl or RuO4 too far uphill, by about half of its enthalpy's mean size, so a lack of growth, or etching, may be false even where they agree.", "doubt": "The precursor's carbon has no sink in the model's main runs, so any that stays shuts the face, and limits the growth by assumption. A lack of deposition by the precursor alone, or a window's upper end, is therefore no sign that it's stable. In the other limit, if its carbon can also become graphite with no barrier, which may be too easy, the precursor alone first goes on depositing at 175 °C in rev-vdW-DF2. Only bare C atoms and chains become graphite, so any other fragments can jam the face, and delay that by over 100 K. IrO2 or IrO3 leaves as fast as its vapour pressure in the model allows at 325 to 350 and 425 to 650 °C in rev-vdW-DF2; 500 to 650 °C in r²SCAN+rVV10; 325 to 650 °C in optB88-vdW. That rate is an upper bound, and the pressure can be several powers of ten off, so any etching, onset or end of growth there is unsure. Growth counts as self-limited at 300 °C in rev-vdW-DF2, but may not be saturated, since at up to 100 K less the deposit rises steeply with a longer dose. At 125 °C in r²SCAN+rVV10 the cycles don't settle, but swing, and their mean is given. Such swings need the model's uniform layer, and may not be real. Up to 400 °C the film is etched as IrO3 in only some functionals (50 to 400 °C in RPBE), so that may be their error. At 50 °C that gas's vapour pressure is about 1e-21 Pa in rev-vdW-DF2, 1e-30 Pa in r²SCAN+rVV10, 1e-22 Pa in optB88-vdW and 1e2 Pa in RPBE.", "rev-vdW-DF2": {"outcomes": {"50 to 100 °C": "no growth of Ir", "125 °C": "self-limited growth, with solid C favoured", "150 to 200 °C": "self-limited growth", "225 to 275 °C": "growth; the deposit rises steeply with a longer dose of Ir(Me-amd)(CO)2, to several layers", "300 °C": "self-limited growth", "325 to 550 °C": "unlimited growth, with solid C favoured", "575 to 650 °C": "etching"}, "°C": [100, 150, 200, 250, 300, 350, 400], "Ir in a cycle": [0.12, 0.83, 1.9, 5.6, 18, 40, 170], "Ir from the precursor alone, with no sink for its carbon": [0.025, 0.022, 0.056, 0.21, 2.4, 26, 170], "Ir from the precursor alone, if its residues can form solids, and its carbon graphite, with no barrier": [0.025, 0.026, 0.55, 5.0, 35, 300, 1600], "atoms a nm² in a cycle with longer doses of Ir(Me-amd)(CO)2": {"125 °C": {"times as long": [1, 10, 100], "Ir": [0.37, 1.1, 5.7]}, "150 °C": {"times as long": [1, 10, 100], "Ir": [0.83, 2.1, 8.1]}, "175 °C": {"times as long": [1, 10, 100], "Ir": [0.96, 2.9, 20]}, "200 °C": {"times as long": [1, 10, 100], "Ir": [1.9, 7.2, 32]}, "225 °C": {"times as long": [1, 10, 100], "Ir": [3.6, 12, 50]}, "250 °C": {"times as long": [1, 10, 100], "Ir": [5.6, 22, 52]}, "275 °C": {"times as long": [1, 10, 100], "Ir": [9.8, 32, 84]}, "300 °C": {"times as long": [1, 10, 100], "Ir": [18, 40, 220]}}, "C left in broken ligands by its first dose": [7.5, 12, 14, 8.9, 11, 11, 7.0], "at_100_°C_where_the_cycles_give_no_growth": {"left_on_each_nm2": {"CNH2*": 4.7, "CH3C(N)NC*": 1.5, "O*": 0.96, "CH3C(O)O*": 0.3}, "most_limiting_step": "CH3NC(CH3)NCH2* → CH3NC(CH3)NCH2(g), in the dose and purge of Ir(Me-amd)(CO)2. Its barrier on the bare face is 3.32 eV. Made ten times faster both ways, it raises the growth a few cycles later from 0.12 to 0.27, the most of 30 tried that pile up no residue. Over the last 20 of 200 more cycles the mean growth is 0.28 with that haste, and 0.12 without."}}, "r²SCAN+rVV10": {"outcomes": {"50 to 100 °C": "no growth of Ir", "125 to 325 °C": "self-limited growth", "350 to 650 °C": "unlimited growth, with solid C favoured"}, "°C": [100, 150, 200, 250, 300, 350, 400], "Ir in a cycle": [0.018, 0.45, 1.4, 3.8, 5.9, 12, 33], "Ir from the precursor alone, with no sink for its carbon": [0.0091, 0.0076, 0.072, 0.11, 0.45, 3.7, 28], "Ir from the precursor alone, if its residues can form solids, and its carbon graphite, with no barrier": [0.0091, 0.008, 0.12, 1.4, 6.5, 52, 450], "atoms a nm² in a cycle with longer doses of Ir(Me-amd)(CO)2": {"150 °C": {"times as long": [1, 10, 100], "Ir": [0.45, 1.2, 5.2]}, "175 °C": {"times as long": [1, 10, 100], "Ir": [0.79, 2.0, 12]}, "200 °C": {"times as long": [1, 10, 100], "Ir": [1.4, 4.7, 17]}, "250 °C": {"times as long": [1, 10, 100], "Ir": [3.8, 8.1, 29]}, "300 °C": {"times as long": [1, 10, 100], "Ir": [5.9, 14, 49]}, "325 °C": {"times as long": [1, 10, 100], "Ir": [9.3, 19, 110]}}, "where_the_layer_swings_from_cycle_to_cycle_so_that_the_last_ones'_mean_is_given": "125 °C", "C left in broken ligands by its first dose": [8.1, 9.5, 15, 13, 7.8, 12, 8.5], "at_100_°C_where_the_cycles_give_no_growth": {"left_on_each_nm2": {"H*": 3.6, "CH3C(N)NC*": 3.5, "O*": 2.6, "CNH2*": 1.4}, "most_limiting_step": "CH3NC(CH3)NCH2* → CH3NC(CH3)NCH2(g), in the dose and purge of Ir(Me-amd)(CO)2. Its barrier on the bare face is 3.77 eV. Made ten times faster both ways, it raises the growth a few cycles later from 0.018 to 0.036, the most of 30 tried that pile up no residue. Over the last 20 of 200 more cycles the mean growth is 0.028 with that haste, and 0.015 without."}}, "optB88-vdW": {"outcomes": {"50 to 75 °C": "no growth of Ir", "100 °C": "self-limited growth", "125 °C": "self-limited growth, with solid C favoured", "150 to 200 °C": "self-limited growth", "225 to 275 °C": "growth; the deposit rises steeply with a longer dose of Ir(Me-amd)(CO)2, to several layers", "300 to 625 °C": "unlimited growth, with solid C favoured", "650 °C": "etching"}, "°C": [100, 150, 200, 250, 300, 350, 400], "Ir in a cycle": [0.18, 1.5, 2.1, 9.2, 54, 140, 400], "Ir from the precursor alone, with no sink for its carbon": [0.03, 0.064, 0.26, 1.4, 19, 120, 400], "Ir from the precursor alone, if its residues can form solids, and its carbon graphite, with no barrier": [0.03, 0.079, 0.9, 8.7, 76, 370, 1100], "atoms a nm² in a cycle with longer doses of Ir(Me-amd)(CO)2": {"100 °C, where a longer dose's amounts are still changing": {"times as long": [1, 10, 100], "Ir": [0.18, 0.69, 5.0]}, "125 °C": {"times as long": [1, 10, 100, 1000], "Ir": [0.55, 3.1, 20, 40]}, "150 °C": {"times as long": [1, 10, 100], "Ir": [1.5, 4.9, 12]}, "175 °C": {"times as long": [1, 10, 100], "Ir": [1.9, 4.3, 16]}, "200 °C": {"times as long": [1, 10, 100], "Ir": [2.1, 6.0, 50]}, "225 °C": {"times as long": [1, 10, 100], "Ir": [3.4, 20, 150]}, "250 °C": {"times as long": [1, 10, 100], "Ir": [9.2, 62, 280]}, "275 °C": {"times as long": [1, 10, 100], "Ir": [26, 140, 630]}}, "still_changing_in_the_last_cycle": "100 °C", "earlier_cycles_that_did_grow_where_the_last_doesn't,_if_ten_or_more": {"75 °C": 60}, "C left in broken ligands by its first dose": [7.2, 12, 13, 9.6, 10, 10, 5.7], "at_75_°C_where_the_cycles_give_no_growth": {"left_on_each_nm2": {"CNH2*": 5.1, "O*": 3.5, "CH3C(N)NC*": 1.3, "H*": 0.17}, "most_limiting_step": "CH3NC(CH3)NCH2* → CH3NC(CH3)NCH2(g), in the dose and purge of Ir(Me-amd)(CO)2. Its barrier on the bare face is 3.23 eV. Made ten times faster both ways, it raises the growth a few cycles later from 0.14 to 0.36, the most of 29 tried that pile up no residue. Over the last 20 of 200 more cycles the mean growth is 0.26 with that haste, and 0.11 without."}}, "RPBE": {"outcomes": {"50 to 650 °C": "etching"}, "°C": [100, 150, 200, 250, 300, 350, 400], "Ir in a cycle": [-1.1, -6200000, -5800000, -5500000, -5300000, -5100000, -4900000], "Ir from the precursor alone, with no sink for its carbon": [0, 0.019, 0.15, 0.12, 0.051, 0.049, 0.048], "Ir from the precursor alone, if its residues can form solids, and its carbon graphite, with no barrier": [0, 0.019, 0.22, 0.42, 1.0, 0.14, 0.14], "C left in broken ligands by its first dose": [0.17, 0.79, 1.4, 1.4, 1.7, 1.2, 0.97]}, "rev-vdW-DF2, if every adsorbate crowds every other": {"50 to 200 °C": "no growth of Ir, with solid IrO2 favoured", "225 °C": "self-limited growth", "250 °C": "growth; the deposit rises steeply with a longer dose of Ir(Me-amd)(CO)2, to several layers", "275 to 600 °C": "unlimited growth, with solid C favoured", "625 to 650 °C": "etching"}}, "one_simulated_cycle": {"about": "Cycle 13 of rev-vdW-DF2's simulation at 225 °C, on each nm². Only the largest amounts are given.", "doses": [{"dose": "Ir(Me-amd)(CO)2", "gases_given_off_less_taken_up": {"CO(g)": 7.3, "H2(g)": 6.6, "Ir(Me-amd)(CO)2(g)": -3.6, "HCN(g)": 1.4, "CH3NC(CH3)NCH2(g)": 1.3, "CH3CN(g)": 0.53}, "left_after_its_purge": {"CHNC(CH3)NC*": 1.9, "CNH*": 1.0, "CN*": 0.55, "CH*": 0.48, "CHCNCH*": 0.12, "N*": 0.095}}, {"dose": "O3", "gases_given_off_less_taken_up": {"O2(g)": 1000000, "O3(g)": -680000, "CO2(g)": 2.7, "H2O(g)": 1.9, "CH3CN(g)": 1.8, "H2(g)": 0.03}, "left_after_its_purge": {"O*": 11, "CN*": 3.6, "NO*": 0.14, "IrO3*": 0.12}}, {"dose": "H2", "gases_given_off_less_taken_up": {"H2(g)": -14, "H2O(g)": 12, "HCN(g)": 0.73, "NH3(g)": 0.26, "CH4(g)": 0.0098}, "left_after_its_purge": {"CNH*": 1.9, "CN*": 0.36, "CNH2*": 0.36, "CH*": 0.18, "N*": 0.12}}]}, "simulated_window_up_to_400_°C": {"rev-vdW-DF2": "150 to 200 and 300 °C", "r²SCAN+rVV10": "125 to 325 °C", "optB88-vdW": "100 and 150 to 200 °C", "RPBE": "none", "agreement": "The functionals disagree on whether there is one.", "rev-vdW-DF2, if every adsorbate crowds every other": "225 °C", "rev-vdW-DF2, if the steps whose tops weren't found have no barrier": "150 to 200 and 300 °C", "what the precursor's own deposition leaves of each window if its carbon can also become graphite with no barrier": {"rev-vdW-DF2": "150 to 175 °C", "r²SCAN+rVV10": "125 to 225 °C", "optB88-vdW": "100 and 150 to 175 °C"}, "caveat": "Within rev-vdW-DF2's window, a long dose of the precursor by itself favours solid C. It might go on decomposing on that solid, which the model can't show, so a real window may end far lower.", "solids_within_a_cycle": "At 225 °C rev-vdW-DF2 favours solid C after Ir(Me-amd)(CO)2, by 0.84 eV an atom; and IrO2 after O3, by 1.07 eV an atom. The model keeps such atoms on top, for another dose to remove, so a real film may be less pure, or that solid.", "self-limited growth, without the window's other conditions": {"rev-vdW-DF2": "125 to 200 and 300 °C", "r²SCAN+rVV10": "125 to 325 °C", "optB88-vdW": "100 to 200 °C", "RPBE": "none"}}}